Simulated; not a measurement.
{"formula": "IrPtSi2", "space_group": "Pmc2_1", "property": "optical response and colour of a metal", "method": {"name": "r²SCAN", "program": "dft", "known_error": "In our tests on 21 metals, its reflectance near 633 nm missed the measured one by 4 percentage points in the median, but by 19 to 28 in copper, TiN and AuAl₂, and in an earlier test by 38 in VN."}, "notes": ["The spectrum is that of independent particles, without local fields or spin–orbit coupling. The free electrons' damping isn't calculated, but taken as 0.1 eV. The transitions between bands are smeared by 0.1 eV, and their lifetimes, which would smooth peaks and dips, are left out.", "A reflectance is a flat surface's at normal incidence, and the colour is that of its mirror reflection in daylight. They and ε are means over polarisations. The film is free-standing and has that mean ε, and the sunlight is AM1.5G. The sphere is far smaller than the wavelength, and a value for a range is a mean over photon energy.", "The lowest plasmon is taken as the first energy at which ε₁ rises through zero with an ε₂ under 2, or under 5 if that zero is sharp. The strongest peak of energy loss can lie far higher. Over 8 eV ε₁ often grazes zero, so the plasmon can be many eV wide, and another zero could have counted. Its energy hasn't been tested against measurement."], "values": {"unscreened_plasma_energy_of_free_electrons_eV": 4.0, "least_unscreened_plasma_energy_over_polarisations_eV": 2.93, "polarisation_of_plasmon_and_onset": "along a", "lowest_plasmon_eV": 21.49, "interband_onset_eV": null, "reflectance_percent": {"450 nm": 44, "550 nm": 42, "633 nm": 40, "650 nm": 40}, "permittivity_at_633_nm": {"ε1": 12, "ε2": 11}, "interband_ε2": {"0.5 eV": 4.8, "0.75 eV": 6.7, "1 eV": 7.5, "1.25 eV": 8.2, "1.5 eV": 9.1, "2 eV": 11, "3 eV": 15, "5 eV": 14}, "colour_CIELAB": {"L*": 70, "a*": 0, "b*": -3, "C*": 3}, "sunlight_absorbed_by_an_opaque_piece_percent": 57, "daylight_through_a_10_nm_film_percent": 32, "width_of_hyperbolic_range_eV": 0.37, "absorption_of_a_small_sphere_in_water_um2_per_um3": {"400 to 700 nm": 7.8, "700 to 1350 nm": 5.7}, "mean_interband_ε2_from_800_to_2500_nm": 7.5}, "structure": {"cell": {"a": 3.545, "b": 6.048, "c": 5.46}, "sites": [["Ir", "2a", 0, 0.0491, 0], ["Pt", "2b", 0.5, 0.4491, 0.011], ["Si", "2a", 0, 0.32, 0.6787], ["Si", "2b", 0.5, 0.1606, 0.321]], "relaxed_in": "r²SCAN", "starting_structure": "a calculated one from the Open Quantum Materials Database"}, "ground_state": {"method": "r²SCAN", "program": "dft", "energy_above_hull_meV_per_atom": 0, "magnetic_order": "none"}, "notes_on_the_results": {"notes": ["The free electrons' plasma energy is 4.00 eV (5.5 along a, 3.0 along b and 2.9 along c). The plasmon is given for light polarised along a, where the crystal conducts best. That polarisation's ε₁ first rises through zero at 1.20 eV, but with an ε₂ of 6.3 that is too damped to count as a plasmon. The lowest zero that is sharp, or has little loss, is the plasmon at 21.49 eV. By axis, the lowest plasmons are: none under 8 eV (a zero at 1.20 eV is too damped) along a, none under 8 eV (a zero at 0.52 eV is too damped) along b and 0.65 eV along c.", "Up to 8 eV, the mean ε₂ of the transitions between bands has local peaks of 16 at 3.2 eV and 14 at 5.0 eV. For light polarised along a, the ε₂ of the transitions between bands is already over 1 at 0.3 eV, the lowest energy that is looked at, so no onset is given. A clear window, in which it stays under 1 just above the plasmon, is looked for only where the plasmon lies under 5 eV.", "At 633 nm, depending on the polarisation, it reflects 39% along a, 45% along b and 36% along c, a contrast of 8 points by the unrounded values.", "Between 0.5 and 5 eV, a small sphere of it in water absorbs with its most prominent peak at 1.13 eV, where its cross-section for each volume is 9.0 μm² per μm³ and ε is −3.1 + 6.0i for the polarisation that absorbs most. By 5 eV that cross-section has risen further, to 32. The sphere's plasmon needs ε₁ near −3.5 and a small ε₂.", "From 0.70 eV to 1.07 eV the crystal is hyperbolic: ε₁ is negative for one polarisation and positive for another, and in both larger in size than ε₂. The loss matters least at 0.80 eV, where ε is −28 + 8.5i along a, 6.1 + 16i along b and 9.9 + 4.0i along c. Its lower end is set by the positive ε₁, and just beyond it ε is 3.0 + 3.1i along c. Its upper end is set by the negative ε₁, and just beyond it ε is −5.6 + 6.0i along a."]}, "run_times": {"this_property": ["r²SCAN single point with independent-particle optics (8 atoms, 504 k-points, 252-point k-mesh for the optics, 101 bands, k·p interpolation between the k-points): 84 s on 4 vCPUs (AMD EPYC)."]}}